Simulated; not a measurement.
{"title": "Selective deposition: a molecule's loss from a full layer of MeSO₃H [methanesulfonic acid] on bare W(110), by heat", "notation": "A star marks what is bound to the surface. Where an atom or a bond is called the face's, it may be the layer's.", "scope": "Only a few sorts of loss were searched, and “the by-product” is whatever leaves the layer. The molecule's going back as it came isn't among them. What a scission leaves on the metal wasn't followed further. No other isomer of what leaves was searched.", "series": [{"series": "Selective deposition: a molecule's loss from a layer of MeSO₃H [methanesulfonic acid] on each surface, by heat", "what_changes": "the surface"}, {"series": "Selective deposition: a molecule's loss from a layer of each inhibitor on bare W(110), by heat", "what_changes": "the inhibitor"}], "method": {"slab": "The slab was cut from the bulk crystal, with 4 atomic layers. The lowest 2 are held at the bulk's places. Its pattern was then repeated in a wider cell. It carries a layer of CH₃SO₃ from MeSO₃H, held by O–W bonds (MeSO₃H → CH₃SO₃* + ½ H₂), with 9 in the cell, or 6.1 per nm². Learned potentials proposed that packing, and it's full by our own criterion. For each sort of loss up to three molecules were tried, from the half that the potential finds better held (or the nearest pairs, for a disulfide), and the easiest is given. A weaker one may go sooner, and the last ones later. For this record DFT relaxed all but the 42 held atoms of the slab's 156 (W₈₄C₉H₂₇S₉O₂₇), in a periodic cell of 12.94 by 12.94 Å at 118° (1.48 nm²) that is 27.5 Å high.", "dft": "Plane-wave PAW DFT, with a cutoff of 540 eV (around which the plane waves fade out), a 2×2 mesh of k-points shifted from Γ by 0.5 and 0.5 of a step, Gaussian smearing of 0.2 eV and a dipole correction. Structures were converged on r²SCAN+rVV10's own forces, to 0.03 eV/Å unless a doubt says otherwise, by our optimiser, in which a learned potential only chooses the next point. Each energy is then a single point with a search for lower electronic states, magnetic ones included. The values in optB88-vdW, rev-vdW-DF2 and RPBE are such single points on r²SCAN+rVV10's structures, and not those methods' own minima or saddles. RPBE has no dispersion term, so can put a state that dispersion binds, as it does a large adsorbed molecule, far too high.", "search_for_reactions": "The sorts of reaction were chosen by rule, from the molecule's groups and the face's sites. Each was searched with the potential PET-MAD (PET-MAD-S 1.6, learned from r²SCAN without spin), with D3(BJ) added, from many conformers at a few sites of each kind, by climbing from half-made bonds and by driving them. DFT followed the likeliest paths of the likeliest sorts, going by their tops and by how firmly their products are held. A product is its own path's, and a lower one may lie at another site. A saddle has a negative curvature in DFT, and was followed down on both sides. No barrier was searched for between the layer and a path's own start. A lower path, or another reaction altogether, may exist.", "warnings": "The optimiser's points go through the program's interface for dynamics, which can warn of a trajectory's energy whenever the search jumps to an unrelated structure. A real change of electronic state at a given structure shows against its single point, and is then listed as a doubt.", "states": "All of these are r²SCAN+rVV10's, unless a key names another method. An atom's number is its place in the cell, and a bonded neighbour is any atom within about 1.3 times the sum of the covalent radii, which at a saddle can be a mere contact. Energies count from the surface before the step, with any arriving gas far away. An imaginary wavenumber is from DFT's curvature along a direction that the optimiser's model gave, so its size is a lower limit. The dipole is the whole cell's, and is positive where its positive end is on top. Lists of vibrations hold the other atoms still, and so can give a smaller imaginary one. Positions are those of the molecule and the atoms that hold it, with the vacuum along +z."}, "known_errors": ["This method's transition states missed our check against measurements: r²SCAN+rVV10 put 18 of 19, mostly of small molecules on silicon and metals, lower against the gas than experiments do, and was off by 0.38 eV on average (76% of their mean size, or 3.7 decades in a rate at 250 °C), and rev-vdW-DF2 by 0.30 eV (59%). A second check judged r²SCAN+rVV10's mean errors by pass marks that we fixed beforehand. Its measurements are mostly of small molecules, and its desorptions mostly of weakly bound ones, near 200 K. The 55 free-energy barriers to desorption from metals were 22% off, mostly too high, which passes, but is no better than guessing one value for all (rev-vdW-DF2 was 30% off, mostly too low, and misses). Without Au and Ag r²SCAN+rVV10's error is 32%, which would miss. The 31 on bare oxides and graphite were 18% off, which passes (rev-vdW-DF2 was 29% off, and misses). The 20 prefactors of desorption were 1.5 decades off, mostly too high, which only just passes, but is no better than guessing one value for all. The 16 free-energy barriers to a first reaction on metals were 26% off, mostly too low, which misses (rev-vdW-DF2 was 26% off, mostly too low, and misses). The 14 free-energy barriers to a layer's decomposition on metals were 51% off, mostly too high, which misses, and is no better than guessing one value for all (rev-vdW-DF2 was 50% off, and misses). The worst was four times too high, in a perfect layer that left its fragments no free site, and 3 more layers gave no value. The 10 chances that a precursor reacts at a collision were 4.2 decades off, too high in 8, which misses, and is no better than guessing one value for all (rev-vdW-DF2 was 4.0 decades off, too high in 8, and misses). About half of those references are our estimates from the dose that saturates a face, whereas the calculation is for its best site. The 12 chances that H₂ or CH₄ reacts at a collision with a metal were 1.6 decades off, too high in 12, which passes (rev-vdW-DF2 was 1.0 decades off, too high in 10, and passes). The 43 full layers' densities were 27% off, which misses. On metals the outcome was right for 42 of 43 molecules that react on heating, and 18 of 27 that leave whole, which misses. Another 5 of its slowest cases hadn't ended. No rate was checked for a precursor of Mo, Ru or Hf, on a native oxide, or for any precursor on a layer.", "Outside the rates, energies are electronic ones, extrapolated to no smearing, with no zero-point, thermal or entropy terms and no spin–orbit coupling. They hold for this slab and coverage, and the slab's size wasn't varied for this case.", "The layer is one small, perfect patch, and its neighbours' rearranging adds noise to every energy. A molecule beside a gap, a step or an earlier loss may go much sooner. One that has made further bonds to the face or to its neighbours, which this layer leaves out, may go much later.", "These are calculated steps on ideal slabs, and no forecast of whether or where a film grows, even where the methods agree. A rule that we built on such steps called 22 of 50 published cases of selective deposition rightly (44%), where always saying “no selectivity” gets 25."], "doubts": ["An acid's layer on a metal may also decompose by C–H scission, which wasn't searched, and so may go far sooner than this.", "Some of these results are doubtful; see the notes after them."], "reactions": [{"sort": "S–O scission", "equation": "CH₃O₃S* → CH₃O₂S* + O*", "reacting_bonds": {"where_the_path's_search_began": "with the S brought to a W atom bonded to one O, one S and ten W, for the second molecule that was tried", "bonds_to_break": ["S134–O135"], "pairs_that_the_search_drew_together": ["S134–W64"]}, "outcome": "One saddle was found on the path.", "values": [{"quantity": "energy of the highest saddle, from the surface before it", "eV": {"r²SCAN+rVV10": 1.52, "optB88-vdW": 1.14, "rev-vdW-DF2": 1.17, "RPBE": 1.29}, "agreement": "The slab's 3 methods with dispersion agree on the sign, and span 0.38 eV, or 25% of r²SCAN+rVV10's value. RPBE, without dispersion, has the same sign as r²SCAN+rVV10."}, {"quantity": "reaction energy with all the products on the surface, from the surface before it", "eV": {"r²SCAN+rVV10": -0.95, "optB88-vdW": -0.98, "rev-vdW-DF2": -1.01, "RPBE": -0.7}, "agreement": "The slab's 3 methods with dispersion agree on the sign, and span 0.06 eV, or 6% of r²SCAN+rVV10's value. RPBE, without dispersion, has the same sign as r²SCAN+rVV10."}], "states": [{"state": "the path's start", "is": "a minimum", "energy_eV": 0.0, "lengths_Å": {"S134–O135": 1.48, "S134–W64": 3.08}}, {"state": "the saddle", "is": "a saddle", "energy_eV": 1.52, "lengths_Å": {"S134–O135": 1.85, "S134–W64": 3.17}, "imaginary_wavenumber_per_cm": 600, "bonded_neighbours_Å": {"W64": "O136 2.10, 10 W at 2.69 to 3.22", "S134": "O136 1.50, O137 1.51, O135 1.85, C133 1.81", "O135": "S134 1.85, W65 1.89"}, "bader_charges_e": {"W64": 0.34, "S134": 2.38, "O135": -0.92}, "work_function_eV": 3.17, "dipole_e_Å": 1.53}, {"state": "the path's end", "is": "a minimum", "energy_eV": -0.95, "lengths_Å": {"S134–O135": 3.12, "S134–W64": 2.82}, "bonded_neighbours_Å": {"W64": "O136 2.06, 10 W at 2.68 to 3.19, S134 2.82", "S134": "O137 1.53, O136 1.53, C133 1.80, W65 2.50, W64 2.82, W82 2.86", "O135": "W65 1.97, W71 2.04, W70 2.04"}, "bader_charges_e": {"W64": 0.37, "S134": 1.81, "O135": -1.16}, "work_function_eV": 3.26, "dipole_e_Å": 1.46, "other_bonds_since_the_reactants": "W65–S134, W70–O135 and W71–O135 formed"}], "vibrations_at_its_top": {"method": "r²SCAN+rVV10, harmonic, with imaginary wavenumbers written as negative", "moving_atoms": "OS", "zero_point_energy_less_the_reactants_eV": -0.08, "wavenumbers_per_cm": [682, 594, 551, 399, 204, -533]}, "positions_Å": {"the saddle": "W64 2.28 3.82 12.66; W65 2.15 6.59 12.70; C133 1.03 4.63 17.07; S134 1.37 5.18 15.37; O135 2.29 6.58 14.58; O136 2.08 4.01 14.74; O137 -0.01 5.35 14.78", "the path's end": "W64 2.30 3.79 12.60; W65 2.10 6.49 12.66; W70 4.69 7.62 12.69; W71 1.89 9.32 12.76; W82 -0.41 5.43 12.67; C133 1.88 5.49 16.56; S134 1.50 5.35 14.81; O135 2.96 7.89 13.75; O136 2.10 3.95 14.65; O137 -0.03 5.31 14.80"}}, {"sort": "S–C scission, with which other bonds in the layer change too", "equation": "CH₃SO₃* → CH₃* + SO₂* + O*", "reacting_bonds": {"where_the_path's_search_began": "with the C brought to a W atom bonded to one O, one S and ten W, for the first molecule that was tried", "bonds_to_break": ["S126–C125"], "pairs_that_the_search_drew_together": ["C125–W69"]}, "outcome": "4 saddles were found on the path.", "doubts": ["Some of these results are doubtful; see the notes after them."], "values": [{"quantity": "energy of the highest saddle, from the surface before it", "eV": {"r²SCAN+rVV10": 1.59, "optB88-vdW": 1.35, "rev-vdW-DF2": 1.3, "RPBE": 1.64}, "agreement": "The slab's 3 methods with dispersion agree on the sign, and span 0.29 eV, or 18% of r²SCAN+rVV10's value. RPBE, without dispersion, has the same sign as r²SCAN+rVV10."}, {"quantity": "largest rise to a saddle on the path itself, between the two states that give it in r²SCAN+rVV10", "definition": "The energy of saddle 4 less that of intermediate 1. It's the path's largest rise from a minimum to a later saddle. It isn't that of the equation as written, since other bonds have changed too (in saddle 4, S126–O127 parted; in intermediate 1, S126–O127 parted).", "eV": {"r²SCAN+rVV10": 2.86, "optB88-vdW": 2.71, "rev-vdW-DF2": 2.67, "RPBE": 3.0}, "agreement": "The slab's 3 methods with dispersion span 0.19 eV, or 7% of r²SCAN+rVV10's value."}, {"quantity": "reaction energy with all the products on the surface, from the surface before it", "eV": {"r²SCAN+rVV10": 1.05, "optB88-vdW": 0.97, "rev-vdW-DF2": 0.9, "RPBE": 1.62}, "agreement": "The slab's 3 methods with dispersion agree on the sign, and span 0.15 eV, or 14% of r²SCAN+rVV10's value. RPBE, without dispersion, has the same sign as r²SCAN+rVV10."}], "states": [{"state": "saddle 1", "is": "a saddle", "energy_eV": 1.59, "lengths_Å": {"S126–C125": 1.79, "C125–W69": 3.84}, "imaginary_wavenumber_per_cm": 339, "bonded_neighbours_Å": {"W69": "O127 2.00, S126 2.34, 10 W at 2.70 to 3.26", "C125": "H132 1.08, H130 1.09, H131 1.09, S126 1.79", "S126": "O128 1.55, O129 1.61, O127 1.78, C125 1.79, W69 2.34, W74 2.78, W70 2.86"}, "bader_charges_e": {"W69": 0.5, "C125": -0.06, "S126": 1.86}, "work_function_eV": 3.39, "dipole_e_Å": 1.35}, {"state": "the path's end", "is": "a minimum", "energy_eV": 1.05, "lengths_Å": {"S126–C125": 2.84, "C125–W69": 2.26}, "bonded_neighbours_Å": {"W69": "O127 2.03, C125 2.26, 10 W at 2.65 to 3.38, S126 2.94", "C125": "H132 1.07, H131 1.08, H130 1.09, W69 2.26", "S126": "O129 1.46, O128 1.53, W74 2.27, W70 2.87, W69 2.94"}, "bader_charges_e": {"W69": 0.71, "C125": -0.34, "S126": 1.66}, "work_function_eV": 3.67, "dipole_e_Å": 1.12, "other_bonds_since_the_reactants": "W65–O127, W70–O127 and W74–S126 formed, and W74–O129 and S126–O127 parted"}], "notes_on_the_results": {"doubts": ["By intermediate 1, S126–O127 parted too. The energies include that."]}}], "rates": {"about": "Rates are by transition-state theory, from each named method's energies on r²SCAN+rVV10's structures, with a value for each temperature. The spread is the range of the methods' logarithms. rev-vdW-DF2 and optB88-vdW are close kin, so their agreement shows little. Gases are ideal, with their translation, rigid rotation, symmetry number and spin. Calculated vibrations are r²SCAN+rVV10's harmonic ones, of the whole molecule and of the surface's light atoms that it engages. A small imaginary one counts as real, and any under 50 cm⁻¹ is raised to that. Estimated vibrations come from a rule of ours, which turns a gas's rigid motions into soft vibrations and is fitted to calculated ones, so their prefactors are only typical ones. On 919 calculated states, most of them outside that fit, it misses the free energy's thermal part by 12% on average (about 13-fold in a rate at 280 °C), and by far more with bulky ligands, so it's shifted to match a like calculated state where there is one. “At once” marks a constant over kT/h, about 10¹³ s⁻¹, where this theory fails and no spread is given. A reaction's rate is how fast an unreacted site is converted for good, if that were its only reaction. A product can fall back until its by-product leaves, or until a further step uses it up, which is assumed to take a second. Only the time that a site spends unreacted is counted, so a rate can exceed that step's. Tunnelling, other conformers and a weakly bound molecule's free gliding are left out, so the spread isn't the whole error. These are single steps on an ideal face, and not rates of growth.", "celsius": [150, 250, 350, 450], "reactions": [{"equation": "CH₃O₃S* → CH₃O₂S* + O*", "vibrations": "calculated and estimated", "over_its_transition_state": {"log10_prefactor_per_second_at_250_C": 13.6, "arrhenius_activation_energy_eV_at_250_C": {"r²SCAN+rVV10": 1.49, "rev-vdW-DF2": 1.14, "optB88-vdW": 1.11}, "log10_rate_constant_per_second": {"r²SCAN+rVV10": [-4.0, -0.7, 1.6, 3.3], "rev-vdW-DF2": [0.1, 2.7, 4.5, 5.7], "optB88-vdW": [0.5, 3.0, 4.7, 5.9], "spread": [4.5, 3.7, 3.1, 2.6]}}, "log10_reverse_rate_constant_per_second": {"r²SCAN+rVV10": [-16.5, -10.8, -6.9, -4.1], "rev-vdW-DF2": [-13.0, -7.9, -4.5, -2.0], "optB88-vdW": [-12.3, -7.4, -4.0, -1.6], "spread": [4.2, 3.4, 2.9, 2.5]}, "log10_rate_per_site_per_second_if_it_were_the_only_reaction": {"r²SCAN+rVV10": [-4.0, -0.7, 1.6, 3.3], "rev-vdW-DF2": [0.1, 2.7, 4.5, 5.7], "optB88-vdW": [0.5, 3.0, 4.7, 5.9], "spread": [4.5, 3.7, 3.1, 2.6]}}, {"equation": "CH₃SO₃* → CH₃* + SO₂* + O*", "note": "By r²SCAN+rVV10 at 150 °C its product mostly falls back, so its rate rests on the assumed further step, and would be higher if that is quicker, as when its parts move apart on the metal or one of them desorbs.", "vibrations": "calculated and estimated", "over_its_transition_state": {"log10_prefactor_per_second_at_250_C": 13.9, "log10_rate_constant_per_second": {"r²SCAN+rVV10": [-4.6, -1.1, 1.4, 3.1], "rev-vdW-DF2": [-1.1, 1.8, 3.7, 5.2], "optB88-vdW": [-1.6, 1.3, 3.3, 4.8], "spread": [3.5, 2.9, 2.3, 2.1]}}, "log10_rate_per_site_per_second_if_it_were_the_only_reaction": {"r²SCAN+rVV10": [-11.1, -8.9, -7.4, -6.3], "rev-vdW-DF2": [-9.2, -7.4, -6.1, -5.2], "optB88-vdW": [-10.1, -8.1, -6.7, -5.7], "spread": [1.9, 1.5, 1.3, 1.1]}}]}, "notes_on_the_results": {"doubts": ["In CH₃O₃S* → CH₃O₂S* + O* nothing was followed to the gas. Its products lie where the path ended, which may be far above their lowest places. So the molecule may decompose nearly as fast as it crosses that top.", "In CH₃SO₃* → CH₃* + SO₂* + O* nothing was followed to the gas. Its products lie where the path ended, which may be far above their lowest places. So the molecule may decompose nearly as fast as it crosses that top."]}, "run_times": ["r²SCAN+rVV10 relaxation, with the learned potential PET-MAD choosing the steps (156 atoms): 161 s on 16 vCPUs (AMD EPYC).", "r²SCAN+rVV10 single point, with a search for lower electronic states, 13 runs (156 atoms): 915 to 4,019 s each on 16 vCPUs (AMD EPYC, Intel Xeon).", "search for the step's paths with the learned potential PET-MAD and D3(BJ), 2 runs (156 atoms): 2,123 to 8,335 s each on 32 vCPUs (AMD EPYC, Intel Xeon).", "r²SCAN+rVV10 search for saddles and their ends in the DFT code, with the learned potential PET-MAD choosing the steps, 2 runs (156 atoms): 8,285 to 36,768 s each on 16 vCPUs (AMD EPYC, Intel Xeon).", "rev-vdW-DF2 single point, with a search for lower electronic states (156 atoms): 529 s on 16 vCPUs (AMD EPYC).", "optB88-vdW single point, with a search for lower electronic states (156 atoms): 774 s on 16 vCPUs (Intel Xeon).", "RPBE single point, with a search for lower electronic states (156 atoms): 580 s on 16 vCPUs (AMD EPYC).", "rev-vdW-DF2 single points on 2 structures in the DFT code, with a search for lower electronic states (156 atoms): 4,627 s on 16 vCPUs (Intel Xeon).", "optB88-vdW single points on 2 structures in the DFT code, with a search for lower electronic states (156 atoms): 1,065 s on 16 vCPUs (AMD EPYC).", "RPBE single points on 2 structures in the DFT code, with a search for lower electronic states (156 atoms): 1,499 s on 16 vCPUs (Intel Xeon).", "rev-vdW-DF2 single points on 6 structures in the DFT code, with a search for lower electronic states (156 atoms): 10,414 s on 16 vCPUs (Intel Xeon).", "optB88-vdW single points on 6 structures in the DFT code, with a search for lower electronic states (156 atoms): 11,693 s on 16 vCPUs (Intel Xeon).", "RPBE single points on 6 structures in the DFT code, with a search for lower electronic states (156 atoms): 10,170 s on 16 vCPUs (Intel Xeon).", "r²SCAN+rVV10 force constants by finite differences in the DFT code, 4 runs (156 atoms): 1,026 to 3,845 s each on 16 vCPUs (AMD EPYC, Intel Xeon)."]}